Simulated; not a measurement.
{"formula": "In2BP3O12", "space_group": "P6_3/m", "property": "a U for most anions' p and metals' d shells, and the gap", "method": {"name": "ACBN0, starting from the crystal as relaxed in r²SCAN", "program": "Octopus 16.4; Quantum ESPRESSO 7.5", "run_in": "PBEsol+U by ACBN0", "as_run": ["Octopus calculated a U, less its J, for each shell below, from its own orbitals and occupations by ACBN0, self-consistently in PBEsol, without spin or spin–orbit coupling and with no atom moved."], "by_quantity": ["band gap: PBEsol with ACBN0's U's"], "in_general": "ACBN0 gives most anions' p shells and most metals' filled or filling d shells a U, from their Hartree–Fock energy, self-consistently in PBEsol without spin–orbit coupling. Its orbitals aren't orthogonalised, which can change gaps by 1 eV. A magnet starts from its ground state's order, and its orbitals' states aren't searched. On 67 crystals, four magnetic, our tests missed measured gaps by 0.5 eV on average, and by up to 2.4. Octopus calculates the U's and the bands, and Quantum ESPRESSO checks the gap with the same U's. Our own scripts read the gaps from them."}, "notes": ["Octopus calculated a U, less its J, for each shell below, from its own orbitals and occupations by ACBN0, self-consistently in PBEsol, without spin or spin–orbit coupling and with no atom moved.", "The band edges were sought on the k-mesh, and at the ground state's own edges and nearest valleys."], "values": {"band_gap_by_ACBN0_in_eV": 6.95, "mean_U_of_the_most_electronegative_anion's_p_shell_by_ACBN0_in_eV": 8.2}, "structure": {"cell": {"a": 8.205, "c": 7.8}, "sites": [["In", "4f", "1/3", "2/3", 0.0447], ["B", "2a", 0, 0, 0.25], ["P", "6h", 0.3501, 0.0417, 0.25], ["O", "6h", 0.0612, 0.1878, 0.25], ["O", "6h", 0.1244, 0.5131, 0.25], ["O", "12i", 0.1542, 0.735, 0.5866]], "relaxed_in": "r²SCAN", "starting_structure": "a measured one from the Crystallography Open Database"}, "notes_on_the_results": {"notes": ["Hubbard U: In 4d 8.36, O1 2p 8.20, O2 2p 8.14, O3 2p 8.17 and P 3p 0.48 eV. No other shell gets one. A state counts towards a U by its share on that shell, so the U is smaller, often by half, where the shell's band mixes with another.", "Band gap: those U's give 6.95 eV (Quantum ESPRESSO, which checks it, gives 6.98 eV). It is direct. In plain PBEsol, on the same structure, the gap is 4.11 eV."]}, "run_times": {"this_calculation": ["Octopus, PBEsol ACBN0 self-consistent DFT+U ground state with a second run without U (36 atoms, 2×2×2 k-mesh, 46×48×48 real-space grid): 68 min on 16 vCPUs (AMD EPYC)."]}}